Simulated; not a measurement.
{"formula": "SrSn3O4", "space_group": "P-62c", "property": "electric field gradients and quadrupole couplings", "method": {"name": "r²SCAN", "program": "dft", "known_error": "In our tests on 74 crystals, 83 quadrupole couplings of various elements lay typically 10% from the measured ones, and within 25% four times in five, though small ones can be far off."}, "notes": ["The gradients are for atoms at rest. Vzz is the tensor's principal value of largest size. A coupling is the size of eQVzz/h, for the isotope's tabulated quadrupole moment Q (Stone, IAEA, INDC(NDS)-0833, 2021). A site's number counts its element's sites in the structure's order.", "Spin–orbit coupling is left out, which can move the gradients at and beside Sn. In our tests it moved some heavy elements' by next to nothing, and Bi's in Bi₂Se₃ by over half.", "The remaining notes are on the crystal's structure and ground state.", "The gap in r²SCAN is typically 20 to 30% too narrow, by our tests."], "structure": {"cell": {"a": 7.501, "c": 5.97}, "sites": [["Sr", "2c", "1/3", "2/3", 0.25], ["Sn", "6h", 0.3423, 0.1632, 0.25], ["O", "2d", "2/3", "1/3", 0.25], ["O", "6g", 0.3898, 0, 0]], "relaxed_in": "r²SCAN", "starting_structure": "a calculated one, made by putting other elements into a structure from the Materials Project or the Crystallography Open Database and relaxing it with the learned potential PET-OMat"}, "values": {"sites": {"Sr": {"Vzz_1e21_V_per_m2": -1.23, "asymmetry": 0.0, "isotope": "87Sr", "quadrupole_coupling_size_MHz": 9.05, "highest_NQR_line_MHz": 1.51}, "Sn": {"Vzz_1e21_V_per_m2": -28.6, "asymmetry": 0.4}, "O1": {"Vzz_1e21_V_per_m2": -5.84, "asymmetry": 0.0, "Vzz_axis": "along c", "isotope": "17O", "quadrupole_coupling_size_MHz": 3.62, "highest_NQR_line_MHz": 1.08}, "O2": {"Vzz_1e21_V_per_m2": 3.99, "asymmetry": 0.74, "Vzz_axis": "at 28° to its shortest bond (to Sn)", "isotope": "17O", "quadrupole_coupling_size_MHz": 2.47, "highest_NQR_line_MHz": 0.682}}}, "ground_state": {"method": "r²SCAN", "program": "dft", "energy_above_hull_meV_per_atom": 72, "magnetic_order": "none"}, "notes_on_the_results": {"notes": ["By Löwdin's projections, O1's p orbital along the axis of Vzz holds 1.79 electrons, and the two across it 1.61 each on average; O2's p orbital along the axis of Vzz holds 1.58 electrons, and the two across it 1.73 each on average. These counts move charge from anions to cations, so they compare only between sites with like neighbours, and to about 0.03 electron. In our tests an imbalance of under 0.2 electron followed the gradient poorly."]}, "run_times": {"this_property": ["r²SCAN single point with electric field gradients (16 atoms, 175 k-points): 14 s on 4 vCPUs (AMD EPYC).", "r²SCAN single point (16 atoms, 175 k-points): 19 s on 4 vCPUs (AMD EPYC).", "Together these used 2.2 vCPU-minutes."]}}